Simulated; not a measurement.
{"formula": "Rb2LiLa(BO3)2", "space_group": "P2_1/c", "property": "relaxed structure and formation energy", "method": {"name": "r²SCAN", "program": "dft", "known_error": "On oxides and halides in our tests, it missed measured formation enthalpies by 0.07 eV per atom and volumes by 1% on average. Its competing phases and elements may have used any of our builds. Put on one zero, their energies agreed within 0.13 meV per atom in nine of ten, but about one magnetic run in fifty ended in another state."}, "notes": ["A learned potential took the relaxation's first steps, and DFT finished it. No distortion of lower symmetry was looked for, except any that an order of spins or orbitals brings, so the crystal may be unstable against one.", "The hull is built from a list of measured and predicted phases of these elements, in the same method. Most of those were relaxed by a learned potential and then loosely by DFT, which in a few left the potential's cell as it was.", "A label such as Rb1 counts that element's sites, in the structure's order.", "Our list of phases has no other structure of this formula, so none was compared.", "The gap in r²SCAN is typically 20 to 30% too narrow, by our tests."], "structure": {"cell": {"a": 7.233, "b": 9.775, "c": 10.201, "beta": 90.81}, "sites": [["Rb", "4e", 0.18, 0.0774, 0.0808], ["Rb", "4e", 0.2548, 0.0895, 0.4569], ["Li", "4e", 0.0583, 0.1544, 0.756], ["La", "4e", 0.3562, 0.7336, 0.2601], ["B", "4e", 0.1765, 0.7279, 0.0048], ["B", "4e", 0.3458, 0.0659, 0.7695], ["O", "4e", 0.087, 0.6817, 0.8939], ["O", "4e", 0.0873, 0.7172, 0.61], ["O", "4e", 0.1956, 0.5152, 0.2981], ["O", "4e", 0.3177, 0.2044, 0.7473], ["O", "4e", 0.3693, 0.7196, 0.0097], ["O", "4e", 0.4805, 0.5093, 0.7423]], "relaxed_in": "r²SCAN", "before_relaxation": {"source": "a measured one from the Crystallography Open Database", "space_group": "P2_1/c", "cell": {"a": 7.237, "b": 9.775, "c": 10.199, "beta": 90.64}, "sites": [["Rb", "4e", 0.1845, 0.0781, 0.078], ["Rb", "4e", 0.2512, 0.0888, 0.4559], ["Li", "4e", 0.0561, 0.1557, 0.7549], ["La", "4e", 0.3574, 0.7343, 0.259], ["B", "4e", 0.177, 0.7308, 0.0035], ["B", "4e", 0.3446, 0.0657, 0.7677], ["O", "4e", 0.0892, 0.6832, 0.8941], ["O", "4e", 0.0893, 0.7142, 0.6095], ["O", "4e", 0.1948, 0.5171, 0.2922], ["O", "4e", 0.3181, 0.2037, 0.7477], ["O", "4e", 0.3702, 0.723, 0.0087], ["O", "4e", 0.4819, 0.5088, 0.7434]]}}, "values": {"formation_energy_eV_per_atom": -2.722, "energy_above_hull_meV_per_atom": 0, "cohesive_energy_eV_per_atom": 5.76, "band_gap_eV": 4.75, "gap_is_direct": true, "least_direct_gap_eV": 4.75, "density_g_per_cm3": 4.0, "volume_Å3_per_atom": 15.02, "magnetic_order": "none", "dimensions_of_bonding": 3, "is_polar": false, "nearest_neighbours_Å": {"B–O": 1.37, "Li–O": 1.84, "La–O": 2.44, "Rb–O": 2.84}, "neighbours": {"Rb1": "7 O at 2.84 to 3.06 Å", "Rb2": "8 O at 2.91 to 3.19 Å [2 more O at 3.66 to 3.68 Å]", "Li": "4 O at 1.84 to 1.98 Å [LiO₄, with angles of 75 to 125°]", "La": "8 O at 2.44 to 2.68 Å", "B1 and B2": "3 O at 1.37 to 1.40 Å", "O1, O2 and O4": "1 B at 1.37 to 1.39 Å, 1 Li at 1.84 to 1.94 Å, 1 La at 2.44 to 2.53 Å and 3 Rb at 2.89 to 3.19 Å", "O3": "1 B at 1.38 Å, 1 Li at 1.98 Å, 1 La at 2.46 Å and 2 Rb at 3.03 and 3.06 Å", "O5 and O6": "1 B at 1.38 to 1.40 Å, 2 La at 2.56 to 2.68 Å and 2 Rb at 2.84 to 3.18 Å"}, "shortest_distances_of_other_pairs_Å": {"La–B": 2.86, "Rb–B": 3.19, "Li–La": 3.19, "Rb–Li": 3.3, "Rb–Rb": 3.42, "Rb–La": 3.87}, "lowest_mixture_of_other_formulas": [{"formula": "Rb3La(BO3)2", "space_group": "P2_1/c", "share_of_atoms": 0.667, "formation_energy_eV_per_atom": -2.638, "structure_is_by_analogy": true}, {"formula": "Li3BO3", "space_group": "P2_1/c", "share_of_atoms": 0.194, "formation_energy_eV_per_atom": -2.42, "structure_is_from": "the Materials Project"}, {"formula": "LaBO3", "space_group": "Pnma", "share_of_atoms": 0.139, "formation_energy_eV_per_atom": -3.343, "structure_is_from": "the Materials Project"}], "energy_above_that_mixture_meV_per_atom": -28}, "measured": ["Measured at an unlisted temperature: a = 7.237 Å, b = 9.775 Å, c = 10.199 Å and β = 90.64° (Xu et al., Dalton Transactions, 2016; COD 7041263). The relaxed volume is the same. In the measured cell, the relaxed fractional coordinates put every atom within 0.07 Å of its measured place.", "Measured: volume 15.03 Å³/atom (296 K, diffraction)."], "notes_on_the_results": {"notes": ["Through its 4 O, Li shares edges with 1 La and 1 B, and corners with 2 La and 2 B. Through its 8 O, La shares edges with 1 Li and 4 B, and corners with 2 Li and 4 La. Through its 3 O, B1 shares edges with 2 La, and corners with 2 Li. Through its 3 O, B2 shares edges with 1 Li and 2 La. That count leaves out Rb.", "The formation energy is relative to bcc Rb, bcc Li, double hcp La, α-rhombohedral B and O₂ molecules.", "The relaxed crystal is itself among the listed phases, and the Materials Project or the COD lists a sample in its space group.", "No moments survive from a start with parallel spins.", "The band gap is direct, at Γ."]}, "run_times": {"relaxation_and_ground_state": ["The learned potential PET-MAD, first guess at the structure, which DFT may not use (48 atoms): 13 s on 4 vCPUs (Intel Xeon).", "r²SCAN single point (48 atoms, 16 k-points, spin-polarised): 19 s on 16 vCPUs (Intel Xeon).", "r²SCAN single point (48 atoms, 54 k-points): 61 s on 4 vCPUs (Intel Xeon Platinum 8375C).", "r²SCAN relaxation (48 atoms, 16 k-points, 5 steps): 43 s on 16 vCPUs (Intel Xeon).", "r²SCAN single point with band energies (48 atoms, 16 k-points, bands at 59 k-points): 4 s on one H100 GPU.", "r²SCAN single point with band energies (48 atoms, 16 k-points, bands at 5 k-points): 31 s on 4 vCPUs (Intel Xeon 6975P-C).", "Together these used 24 vCPU-minutes and 4 s of an H100."]}}